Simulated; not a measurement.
{"formula": "Sr2CaBN3", "space_group": "P4/mmm", "property": "point defect", "of": {"defect": "Si on B's site"}, "method": {"name": "r²SCAN supercell at one k-point, searched from several starting structures in PBEsol, corrected for its size, and set against HSE06's band edges", "program": "VASP 6.6.1, with our DFT code for the band edges and the permittivity, and pydefect 0.10.1 for the correction"}, "notes": ["Charges from +1 to −3 were calculated, in a supercell of 56 atoms whose images lie 10.5 Å apart. There, at one mean-value k-point, away from Γ, VASP relaxed twelve defect structures with PBEsol, and then, with r²SCAN, the best at each charge that the defect held. A relaxation stops, often at its first step in the second functional, once it is predicted to gain under 4 meV more in the first or 8 meV in the second, and that gain is counted. One that runs out of steps may have up to 50 meV left. The size correction (after Kumagai and Oba) uses a static permittivity of 24 to 124 by axis.", "Only the nearest neighbours are listed, so longer bonds may be left out.", "The remaining notes are on the crystal's structure and ground state.", "The gap in r²SCAN is typically 20 to 30% too narrow, by our tests."], "caution": "Some of these results are doubtful; see the notes after them.", "structure": {"cell": {"a": 3.716, "c": 8.379}, "sites": [["Sr", "2g", 0, 0, 0.2849], ["Ca", "1c", 0.5, 0.5, 0], ["B", "1d", 0.5, 0.5, 0.5], ["N", "1a", 0, 0, 0], ["N", "2h", 0.5, 0.5, 0.3392]], "relaxed_in": "r²SCAN", "starting_structure": "a calculated one, made by putting other elements into a structure from the Materials Project or the Crystallography Open Database and relaxing it with the learned potential PET-OMat"}, "values": {"host_band_gap_eV": 1.7, "stable_charges": [0, -1, -2], "further_charges_may_be_stable": true, "transition_levels": [{"charges": "0/-1", "above_valence_band_eV": 0.48, "below_conduction_band_eV": 1.22}, {"charges": "-1/-2", "above_valence_band_eV": 1.61, "below_conduction_band_eV": 0.09}], "formation_energy_with_fermi_level_at_valence_band_top_eV": {"0": 3.03, "-1": 3.51, "-2": 5.13, "-3": 7.12}, "formation_energy_with_fermi_level_in_mid_gap_eV": 2.67, "growth_for_these_energies": {"favours_the_defect": "most", "chemical_potentials_from_elements_at_0_K_eV": {"Si": -2.44, "B": -2.1}, "in_equilibrium_with": ["the phases into which the crystal would decompose, in its place", "solid Ca₃BN₃ from the Materials Project", "solid Sr₃BN₃ (structure by analogy)", "solid Sr₂N from the Materials Project", "solid Sr₃Ca₂Si₂N₆ (structure by analogy)", "solid Sr₃B₂N₄ from OQMD"]}, "unpaired_electrons": {"0": 1, "-1": 0, "-2": 1}, "capture_of_a_carrier": {"charge_before": 0, "captures": "electron", "zero_phonon_line_eV": 1.22, "relaxation_energy_eV": 0.62, "mean_phonon_energy_meV": 67, "huang_rhys_factor": 9.2, "classical_barrier_to_nonradiative_capture_eV": 0.14, "emission_peak_if_radiative_eV": 0.6, "emission_width_at_300_K_eV": 0.52}}, "ground_state": {"method": "r²SCAN", "program": "our DFT code", "energy_above_hull_meV_per_atom": 18, "magnetic_order": "none"}, "notes_on_the_results": {"notes": ["Aligned by the mean electrostatic potential, HSE06's valence-band top lies 0.41 eV below r²SCAN's, and its conduction-band bottom 0.04 eV above r²SCAN's, whose gap is 1.25 eV with the supercell's settings. Unless it is said below, a deep level stays put while those edges move, so its depth changes by that edge's shift.", "At a charge of 0, with one unpaired electron and 65% of the atoms' spin on two N and one Si, it has 2 N at 1.64 Å, where B had 2 N at 1.35 Å, and lies 0.4 Å off the site. At a charge of −1, it has 2 N at 1.68 Å, where B had 2 N at 1.35 Å, and lies 0.4 Å off the site. At a charge of −2, with one unpaired electron and 47% of the atoms' spin on one Si and two N, it has 2 N at 1.73 Å, where B had 2 N at 1.35 Å, and lies 0.4 Å off the site.", "These energies put the crystal 18 meV per atom above its competing phases of other formulas, which is within the functional's error, so it is taken as level with them, which narrows the chemical potentials' range or fixes them.", "At a charge of 0 the defect can capture an electron from the conduction-band bottom, which frees 1.22 eV. The atoms then move, by 1.5 amu^½ Å in mass-weighted distance, and give 0.62 eV to phonons, so the emission peaks at 0.60 eV. Of that relaxation, 0.31 eV is the correction for the cell's size, mostly for the ions' polarisation beyond it. The motion and its forces are only those within the cell. By the forces that set off that motion, the phonons' mean energy is 67 meV, and so the Huang–Rhys factor is 9.2. That makes the band 0.48 eV wide at half its height in the cold, and 0.52 eV at 300 K. The two states' parabolas cross 0.14 eV up, which is the classical barrier to capture without light. Any error in HSE06's gap passes into these energies. Stiff modes rule the phonons' mean energy, so the Huang–Rhys factor is a lower bound. In our tests in GaN, this method's emission peaks were 0.15 to 0.9 eV too low.", "That near the conduction-band bottom, and at so high a charge, (−1/−2) may not lie in the gap at all, given the error of the correction for the cell's size.", "By a count of its electrons it could be a donor, but no run at a positive charge gave a state that is counted. r²SCAN's valence band lies above HSE06's, and may cover a donor level. So any level near that band may be wrong, and a positive charge may be stable.", "N₂ is taken as no richer than at 1000 K and 1 bar, and all else is at 0 K. The supercell's shape and volume were held, and the strain around this Si reaches its images, so the formation energies may be too high or too low."], "on_the_method": {"known_error": "Twenty donors' levels were 0.15 eV from measured ones on average, but the seven deeper than 0.1 eV were 0.4 off and the worst 1.4; formation energies were 0.5 eV off for Schottky and Frenkel pairs, nearly all in halides, and a like calculation of neutral oxygen vacancies was 0.8 eV off."}}, "run_times": {"this_property": ["Our DFT code, r²SCAN single point (7 atoms, 72 k-points): 5 s on 4 vCPUs (AMD EPYC).", "Our DFT code, HSE06 single point with band energies (7 atoms, 128 k-points, bands at 1 k-point): 24 s on 16 vCPUs (AMD EPYC).", "Our DFT code, r²SCAN single point with band energies (7 atoms, 216 k-points, bands at 4 k-points): 5 s on 4 vCPUs (AMD EPYC).", "Our DFT code, r²SCAN DFPT Γ-point phonons, permittivity and Born charges with their ground state (7 atoms, 196 k-points, further k-points of its own for the field's response): 16 s on 16 vCPUs (AMD EPYC).", "Our DFT code, r²SCAN DFPT Γ-point phonons with their ground state (7 atoms, 768 k-points): 27 s on 16 vCPUs (AMD EPYC).", "pydefect, finite-size charge corrections, 20 runs: 2 to 4 s each on 4 vCPUs (AMD EPYC), summing to 53 s.", "Its runs, timed or not, include those on the perfect crystal, and any on an element, but not those behind its hull of competing phases."]}}